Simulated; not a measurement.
{"formula": "C5H4Br2CuN", "space_group": "P2_1/c", "property": "effective masses", "method": {"name": "r²SCAN+rVV10 without spin–orbit coupling or phonons, as the bare bands' conductivity masses, averaged over each edge's carriers at 300 K", "program": "The DFT code and BoltzTraP2 26.3.1"}, "notes": ["A carrier's mass is the harmonic mean over directions.", "The distance to the next band is the least at one k-point, among the states within 0.1 eV of the edge.", "Values are capped at 50 mₑ. A heavier mass is only rough, and the interpolation's noise can make it far too light.", "Coordinates of k are in the reciprocal axes of the conventional cell.", "The remaining notes are on the crystal's structure and ground state.", "r²SCAN binds monovalent Cu in halides too weakly against divalent Cu and the metal, by 0.3 to 0.5 eV for each Cu atom in our tests against measurement. So it makes the real CuCl, CuBr and CuI unstable, and halides with less Cu too stable.", "r²SCAN+rVV10 puts Cu's and Ag's filled d levels too high, so such a compound's gap is typically 0.6 to 1.1 eV too narrow, and can close."], "caution": "Some of these results are doubtful; see the notes after them.", "values": {"electron_mass_mₑ": 12, "electron_masses_by_direction_mₑ": {"along b": 4.3, "at 4° from a": "over 50", "at 4° from the normal to the ab plane": "over 50"}, "electron_density_of_states_mass_mₑ": 12, "effective_density_of_conduction_states_at_300_K_per_cm3": 9.9e+20, "conduction_bottom_at": "zone-boundary point k = (0, 0.5, 0)", "distance_to_the_next_conduction_band_eV": 0.0, "hole_mass_mₑ": 5.3, "hole_masses_by_direction_mₑ": {"along b": 2.0, "at 18° from [10−1]": 25, "at 28° from [101]": 41}, "hole_density_of_states_mass_mₑ": 5.1, "effective_density_of_valence_states_at_300_K_per_cm3": 2.9e+20, "valence_top_at": "Γ", "distance_to_the_next_valence_band_eV": 0.0}, "structure": {"cell": {"a": 8.715, "b": 3.814, "c": 21.041, "beta": 102.14}, "sites": [["N", "4e", 0.1955, 0.0575, 0.1611], ["H", "4e", 0.0444, 0.6601, 0.5816], ["H", "4e", 0.3626, 0.2669, 0.2353], ["H", "4e", 0.4156, 0.685, 0.3219], ["H", "4e", 0.47, 0.0922, 0.9316], ["Cu", "4e", 0.0253, 0.1307, 0.2095], ["C", "4e", 0.1651, 0.5871, 0.6016], ["C", "4e", 0.2827, 0.6418, 0.5674], ["C", "4e", 0.344, 0.1512, 0.1872], ["C", "4e", 0.4365, 0.5493, 0.5942], ["C", "4e", 0.4664, 0.1025, 0.1556], ["Br", "4e", 0.1563, 0.1186, 0.3263], ["Br", "4e", 0.2296, 0.6656, 0.9826]], "relaxed_in": "r²SCAN+rVV10", "starting_structure": "a measured one from the Crystallography Open Database"}, "ground_state": {"method": "r²SCAN+rVV10", "program": "dft", "energy_above_hull_meV_per_atom": 288, "magnetic_order": "none"}, "notes_on_the_results": {"notes": ["Electrons, whose edge lies at the zone-boundary point k = (0, 0.5, 0): 4.27 mₑ along b, 55 at 4° from a and 180 at 4° from the normal to the ab plane, with a harmonic mean of 11.6. Their density-of-states mass, with all bands and valleys, is 11.6 mₑ. Two bands meet at the edge, to within 5 meV.", "HSE06 puts the valence top at zone-boundary point k = (0.5, 0, 0), so the holes' masses may differ from these.", "The gap of these bands, 1.68 eV, is well under HSE06's with spin–orbit coupling, 2.86, so their edges may be other states than the real ones, or have other shapes."], "on_the_method": {"known_error": "We have no test on bands as narrow as its electrons' and holes', whose masses depend strongly on the functional, and whose real carriers often hop as small polarons."}}, "run_times": {"this_property": ["r²SCAN+rVV10 single point with band energies, 5 runs (52 atoms, 18 k-points): from 8 s (bands at 1 k-point) to 66 s (bands at 320 k-points) on 16 vCPUs (AMD EPYC), summing to 3.4 min.", "BoltzTraP2, band interpolation and Boltzmann transport (52 atoms, 12 bands, 118 irreducible k-points): 4 s on 4 vCPUs (AMD EPYC).", "Together these used 54 vCPU-minutes."]}}